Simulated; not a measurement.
{"formula": "Ni4PdPt5", "space_group": "Pmmm", "property": "band gap", "method": {"name": "HSE06, without phonons or spin–orbit coupling", "program": "dft", "known_error": "In our tests HSE06 closed several narrow gaps, of up to 0.3 eV, and an optical one of 0.75 eV. A zero can also be false where the real crystal has a lower symmetry."}, "notes": ["The remaining notes are on the crystal's structure and ground state.", "r²SCAN can give a metal moments that are too large, or that the real one lacks, and can choose the wrong order."], "structure": {"cell": {"a": 2.718, "b": 3.617, "c": 13.801}, "sites": [["Ni", "2q", 0, 0, 0.2069], ["Ni", "2q", 0, 0, 0.4028], ["Pd", "1a", 0, 0, 0], ["Pt", "1h", 0.5, 0.5, 0.5], ["Pt", "2t", 0.5, 0.5, 0.1113], ["Pt", "2t", 0.5, 0.5, 0.3057]], "relaxed_in": "r²SCAN", "starting_structure": "a calculated one from the Alexandria database"}, "values": {"band_gap_eV": 0.0}, "ground_state": {"method": "r²SCAN", "program": "dft", "energy_above_hull_meV_per_atom": 21, "band_gap_eV": 0.0, "band_gap_with_spin_orbit_eV": 0.0, "magnetic_order": "ferromagnetic"}, "notes_on_the_results": {"notes": ["Neither spin has a gap at the Fermi level in HSE06."]}, "run_times": {"this_property": ["HSE06 single point with band energies (10 atoms, 100 k-points, bands at 11 k-points, spin-polarised): 59 s on 16 vCPUs (AMD EPYC).", "HSE06 single point (10 atoms, 100 k-points, spin-polarised): 5.9 min on 16 vCPUs (AMD EPYC).", "Together these used 1.8 vCPU-hours."]}}